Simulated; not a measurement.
{"formula": "YCu", "space_group": "Pm-3m", "property": "relaxed structure and ground state", "method": {"name": "revPBE", "program": "dft", "in_general": "The crystal is relaxed with density functional theory in a plane-wave PAW code, using revPBE, a GGA functional, with spin. DFT starts from a learned potential's guess (PET-MAD or PET-OMat) where that lies near the starting structure, and from the starting structure too where the guess goes far. A few collinear magnetic orders are tried wherever a moment survives, and the relaxation keeps the starting symmetry unless such an order lowers it. All this is at 0 K, for perfectly ordered crystals, without zero-point energy, spin–orbit coupling, a Hubbard U or long-range dispersion forces."}, "values": {"volume_Å3_per_atom": 21.64, "density_g_per_cm3": 5.85, "formation_energy_eV_per_atom": -0.255, "band_gap_eV": 0.0, "magnetic_order": "none"}, "structure": {"cell": {"a": 3.511}, "sites": [["Y", "1a", 0, 0, 0], ["Cu", "1b", 0.5, 0.5, 0.5]], "relaxed_in": "revPBE", "starting_structure": "a calculated one from the Materials Project", "before_relaxation": {"space_group": "Pm-3m", "cell": {"a": 3.458}, "sites": [["Y", "1a", 0, 0, 0], ["Cu", "1b", 0.5, 0.5, 0.5]]}}, "notes_on_the_results": {"notes": ["Relaxed YCu: space group Pm-3m, 2 atoms in the primitive cell, 21.64 Å³ per atom, 5.85 g/cm³", "Neighbours: Y has 8 Cu at 3.04 Å and 6 Y at 3.51 Å. Cu has 8 Y at 3.04 Å and 6 Cu at 3.51 Å.", "Formation energy: −0.255 eV per atom, from hcp Y (space group P6_3/mmc) and fcc Cu (space group Fm-3m).", "Magnetism: no moments. No lower state came from starting with parallel or opposed spins.", "Band gap (revPBE): none, so it is a metal. The density of states at the Fermi level, averaged over about 0.1 eV, is 0.58 per eV per atom."]}, "run_times": {"this_calculation": ["revPBE single point, 10 runs: from 3 s (2 atoms, 256 k-points, spin-polarised) to 8 s (4 atoms, 686 k-points, spin-polarised, light settings) on 4 vCPUs (AMD EPYC), summing to 49 s.", "revPBE relaxation, 2 runs (2 atoms): 8 s (2,000 k-points, 5 steps) and 27 s (5,324 k-points, 4 steps) on 4 vCPUs.", "revPBE single point with band energies (2 atoms, 11×11×11 k-mesh, bands at 176 k-points): 4 s on 4 vCPUs (AMD EPYC).", "Together these used 5.9 vCPU-minutes."]}}